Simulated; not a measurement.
{"material": "amorphous Al₆₂Hf₂₄Mg₁₄ oxide", "nominal_atomic_percent": {"Al": 24.31, "Hf": 9.41, "Mg": 5.49, "O": 60.78}, "how_its_cells_were_made": "The learned potential PET-MAD-S 1.6 cooled 6 melts of about 99 atoms (starting temperature 3800 to 4400 K) at 83 to 97 K/ps, with its pressure corrected to DFT's, to 45% of their starting temperature, and then to 300 K in a few ps. VASP, in r²SCAN+rVV10 without spin, then relaxed each glass's atoms and volume at 0 K. Springs kept the hot anions from pairing. So fast a quench leaves more disorder than a real glass has, and the composition may really crystallise or unmix.", "cell": "Number 3 of 6. One cell's values scatter about the glass's.", "atoms_in_the_cell": {"Al": 24, "Hf": 9, "Mg": 5, "O": 59}, "structure": {"method": "A learned potential's quench, last relaxed in r²SCAN+rVV10 by our DFT code.", "cubic_cell_side_angstrom": 10.299, "positions_angstrom": {"Al": [[2.49, 0.93, 0.2], [0.5, 6.74, 4.11], [9.1, 3.33, 10.28], [8.46, 8.63, 9.83], [6.61, 2.75, 1.14], [3.41, 5.99, 1.96], [8.61, 1.48, 4.67], [4.46, 2.49, 9.21], [1.3, 2.49, 5.71], [6.22, 2.01, 6.62], [1.71, 1.21, 2.97], [4.05, 6.12, 9.07], [4.79, 0.73, 2.35], [9.85, 3.79, 2.87], [2.25, 8.58, 1.28], [0.45, 9.86, 5.39], [7.88, 0.47, 1.67], [5.28, 5.65, 4.55], [0.85, 9.05, 8.64], [1.66, 3.62, 0.83], [6.87, 4.47, 7.9], [3.39, 3.42, 3.59], [9.61, 6.67, 7.57], [8.4, 9.92, 7.32]], "Hf": [[5.84, 8.16, 2.39], [0.16, 6.48, 0.76], [2.85, 7.19, 6.62], [6.41, 5.37, 0.42], [3.01, 0.51, 7.25], [5.49, 9.93, 5.44], [9.06, 4.48, 5.73], [7.8, 7.35, 5.25], [5.0, 9.42, 9.82]], "Mg": [[6.46, 7.37, 7.81], [6.62, 3.21, 3.77], [1.32, 4.12, 8.48], [3.73, 4.1, 6.49], [9.29, 8.88, 2.85]], "O": [[4.71, 6.54, 3.11], [5.22, 3.24, 7.7], [9.45, 9.73, 8.76], [2.22, 10.18, 9.15], [2.42, 3.58, 5.01], [6.13, 8.14, 6.03], [6.22, 1.72, 2.45], [4.36, 5.81, 0.47], [6.83, 0.42, 7.23], [9.17, 6.98, 9.49], [0.89, 2.64, 2.29], [1.53, 5.21, 0.04], [4.54, 0.79, 8.64], [2.04, 6.74, 5.0], [4.18, 7.84, 8.65], [6.8, 1.46, 4.95], [9.89, 2.59, 5.78], [8.77, 9.37, 1.05], [3.42, 1.74, 3.02], [5.47, 3.28, 0.02], [1.07, 8.23, 0.02], [9.53, 4.51, 1.29], [4.03, 8.44, 1.1], [5.78, 5.7, 8.7], [8.86, 0.57, 3.14], [4.9, 3.94, 4.3], [6.25, 9.86, 1.28], [0.41, 2.91, 9.85], [4.87, 9.71, 3.55], [1.0, 7.47, 7.72], [6.8, 8.75, 9.19], [8.47, 8.16, 7.09], [4.54, 1.3, 6.08], [0.35, 8.63, 4.22], [8.1, 1.97, 0.64], [9.78, 6.97, 2.55], [7.79, 5.85, 7.12], [8.54, 3.14, 3.84], [2.0, 7.04, 2.09], [0.12, 4.89, 4.07], [7.4, 8.47, 3.64], [10.18, 4.89, 7.4], [6.88, 7.12, 1.09], [7.79, 4.24, 9.47], [7.43, 3.37, 6.62], [2.94, 5.33, 7.96], [7.05, 5.61, 4.61], [2.87, 4.34, 2.19], [4.46, 5.98, 6.04], [1.21, 9.87, 6.95], [9.63, 6.57, 5.56], [9.12, 0.11, 5.77], [2.84, 2.64, 10.07], [1.78, 0.02, 1.65], [6.76, 4.26, 1.99], [4.15, 0.67, 0.72], [3.7, 9.14, 6.23], [1.36, 0.95, 4.68], [2.18, 2.39, 7.26]]}}, "density": {"method": "The volume that VASP's r²SCAN+rVV10 gave after the learned potential's quench.", "known_error": "It was 4% from the measured density (root mean square) in 45 oxide glasses and dense films.", "g_per_cm3": 5.05}, "thermal_conductivity": {"method": "Calculated by the harmonic theory of Allen and Feldman, in r²SCAN+rVV10 without spin, by our plane-wave PAW DFT code. That relaxed the cell's atoms again at its volume, to 0.003 eV/Å, and found its force constants by perturbation theory, at 500 eV and Γ. They were interpolated to 4×4×4 wavevectors, with the long-ranged forces of the Born charges. A mode's diffusivity sums its couplings to the others by the heat flux, and we gave that sum's delta function a Gaussian's standard deviation of 1.4 meV, which is four spacings of the lower half of the modes. The modes have Bose–Einstein statistics, and the structure is frozen at every temperature. Anharmonicity, the long free paths of sound waves, any electrons' heat and a film's interfaces are left out.", "known_error": "It usually reads low, and it failed its check on films. For about 55 bulk oxide glasses at room temperature, it gave a median 0.8 of the measured value, and 0.65 to 1.1 for eight in ten. About a quarter of those were measured as diffusivities, which we multiplied by our own heat capacities. For 19 oxide and nitride films the median was 0.8 too, but that range was 0.5 to 1.6, and it predicted the changes between one laboratory's films no better than assuming none. In–Zn and In–Ga–Zn oxides read 0.45 to 0.75, and no oxide of Hf or Zr could be checked. Other temperatures are nearly unchecked, and the cold values can be much lower still, as Si₃N₄'s was at 100 K.", "at_300_k_w_per_m_k": 1.08, "along_x_y_and_z_at_300_k_w_per_m_k": [1.06, 1.12, 1.08], "by_temperature_w_per_m_k": {"100 K": 0.417, "150 K": 0.656, "200 K": 0.843, "250 K": 0.982, "300 K": 1.08, "400 K": 1.21, "500 K": 1.29, "600 K": 1.33}}, "dielectric_response": {"method": "Perturbation theory in r²SCAN+rVV10 by our DFT code, on a shifted 2×2×2 mesh, with the ions' part from the harmonic modes at Γ. One soft mode can dominate that part in a cell.", "known_error": "These weren't themselves checked against measurements. In 356 oxide cells both constants were a median 2% above those of a method in VASP, whose static constant erred by about 25% against measured oxides. That one was 1.6 to 1.8 times too high for five of nine films with much La or Zr, and only 0.4 to 0.6 of the four highest measured constants, those of Nb₂O₅, SrTa₂O₆, LaLuO₃ and a bismuth borate.", "electronic_dielectric_constant": 3.25, "static_dielectric_constant": 11.1, "mean_born_charges_e": {"Al": 2.82, "Hf": 4.47, "Mg": 2.13, "O": -2.01}}, "run_times": ["r²SCAN+rVV10 relaxation, perturbation theory with a field and Allen–Feldman sums in our DFT code (97 atoms): 440 s on 16 vCPUs (AMD EPYC)."]}